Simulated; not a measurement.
{"formula": "Ba2CeFe2O6", "space_group": "R-3m", "property": "refractive index and optical absorption", "method": {"name": "r²SCAN+U by independent particles, moved to HSE06's gap, without excitons, local fields, phonons or spin–orbit coupling", "program": "dft", "known_error": "We have no test on magnets, and in our tests on 54 other crystals with direct gaps over 1.2 eV, it missed the refractive index measured below the gap by 3% on average."}, "notes": ["In a magnet one shift for all transitions is crude, and those within an ion's own shell, which colour many such crystals, are missing. r²SCAN+U misplaces the f levels of Ce, so the transitions from or to them are unreliable.", "The onsets share the error of HSE06's gap. In our tests on 44 magnetic insulators of 3d metals, HSE06 missed the measured gap, mostly an edge of absorption, by 0.7 eV on average, and was usually too wide.", "The remaining notes are on the crystal's structure and ground state.", "In our tests on oxides, the gap in r²SCAN with a U missed measured ones by 0.5 eV on average, and was about as often too wide as too narrow.", "r²SCAN+U can choose the wrong magnetic order, or give one to a crystal that really has none."], "caution": "Some of these results are doubtful; see the notes after them.", "values": {"refractive_index_at_long_wavelengths": 2.08, "electronic_permittivity": 4.32, "refractive_index_at_589_nm": 2.19, "refractive_index_at_589_nm_by_polarisation": {"across c": 2.13, "along c": 2.3}, "birefringence_at_long_wavelengths": 0.121, "birefringence_at_589_nm": 0.165, "abbe_number": null, "onset_of_direct_absorption_at_1_per_μm_eV": 2.89, "onset_above_band_gap_eV": 0.41, "onset_of_direct_absorption_at_10_per_μm_eV": 3.02, "direct_absorption_at_589_nm_per_μm": 0, "efficiency_of_an_ideal_solar_cell_0.5_μm_thick_by_direct_absorption_percent": 6.6}, "structure": {"cell": {"a": 6.123, "c": 17.393}, "sites": [["Ba", "6c", 0, 0, 0.211], ["Ce", "3a", 0, 0, 0], ["Fe", "6c", 0, 0, 0.4182], ["O", "18h", 0.1575, 0.8425, 0.0868]], "relaxed_in": "r²SCAN+U (U = 1 eV on Ce and 2.5 eV on Fe)", "starting_structure": "a calculated one from the Alexandria database"}, "ground_state": {"method": "r²SCAN+U", "program": "dft", "energy_above_hull_meV_per_atom": 80, "magnetic_order": "antiferromagnetic"}, "notes_on_the_results": {"notes": ["Every transition is moved up by 0.92 eV, which makes the least direct gap 2.48 eV, as in HSE06. That is also its band gap.", "The transition across r²SCAN+U's least direct gap is forbidden or nearly so: its Kane energy 2|p|²/m is under 0.01 eV. No transition at that point up to 3.0 eV higher has a mean Kane energy of 1 eV.", "Direct absorption that is under 1 per μm, but can still matter in a thick piece, begins at the least direct gap of 2.48 eV.", "Some polarisation reaches 1 per μm at 2.67 eV, and at 2.91 eV all of them do, a spread of 0.24 eV. By axis, it is first reached at 2.89 eV across c and 2.67 eV along c. In between, the strongest absorption falls back to 0.55 per μm, at 2.80 eV.", "Up to 9 eV, the mean ε₂, smoothed by 0.1 eV, has 5 peaks, of which the lowest in energy and the most prominent are 2.4 at 3.2 eV, 3.1 at 5.5 eV, 4.6 at 6.7 eV and 4.4 at 8.3 eV.", "The mean index rises by 0.1309 from 656 to 486 nm, for an Abbe number of 9.1, which doesn't count, since the crystal absorbs at or near those wavelengths.", "Sunlight (AM1.5G) offers 6.5 mA/cm² above the band gap of 2.48 eV, of which a film 500 nm thick on a mirror, with no reflection at its front, absorbs 3.3. With only the radiative loss of a perfect absorber with that gap, a film's efficiency would be 6.6%.", "The order of its spins splits polarisations that the given structure makes alike, so the spread of the onsets is unsure, and the birefringence may owe something to that order.", "The remaining notes are on the crystal's structure and ground state.", "The lowest calculated mixture of competing phases rests on the fitted energy of Fe, with which that metal's compounds are usually off by 0.1 eV for each of its atoms, and seldom by over 0.3. Alloys and other metal-rich compounds of Fe are left out in r²SCAN+U, and one of them might lower the mixture."]}, "run_times": {"this_property": ["HSE06 single point with band energies (22 atoms, 24 k-points, bands at 3 k-points, spin-polarised): 4.1 min on 16 vCPUs (AMD EPYC).", "r²SCAN+U single point with independent-particle optics, 2 runs (22 atoms, 108 k-points, spin-polarised): 52 s (1 k-point for the optics, 98 empty bands) and 73 min (140 empty bands, k·p interpolation between the k-points) on 16 vCPUs (AMD EPYC).", "Together these used 21 vCPU-hours."]}}